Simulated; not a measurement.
{"formula": "RuBiSb", "space_group": "P2_1/c", "property": "spin–orbit splittings at the band edges", "method": {"name": "r²SCAN with spin–orbit coupling", "program": "dft", "known_error": "In our tests on 11 semiconductors with no atom heavier than tellurium, r²SCAN's split-off energies were typically 5% under the measured ones (in Carrier and Wei, arXiv:cond-mat/0403409), while its gaps are usually too narrow, and its spin splittings have had only one test against measurement (Sakano et al., arXiv:1205.3005)."}, "notes": ["The bands, and so the gap, were made self-consistent with spin–orbit coupling, with no atom moved.", "The crystal has an inversion, which with time reversal keeps every level twofold, so no band's spins are split.", "Coordinates of k are in the reciprocal axes of the conventional cell.", "The remaining notes are on the crystal's structure and ground state.", "The ground state's two gaps alone don't show whether spin–orbit coupling has inverted the bands.", "Without spin–orbit coupling, the gap in r²SCAN of a compound of Pb, Bi or Po can be far wider than the real one, as it is in PbTe and Bi₂Te₃."], "caution": "Some of these results are doubtful; see the notes after them.", "values": {"r²SCAN_gap_without_the_coupling_eV": 0.06, "r²SCAN_gap_with_the_coupling_eV": 0.16, "valence_top_at": "near k = (0, 0.46, 0)", "conduction_bottom_at": "near k = (0.54, 0, −0.27)", "valence_spin_splitting_meV": 0, "valence_spin_splitting_coefficient_α_eV_Å": 0, "conduction_spin_splitting_meV": 0, "conduction_spin_splitting_coefficient_α_eV_Å": 0}, "structure": {"cell": {"a": 6.55, "b": 6.838, "c": 6.922, "beta": 118.2}, "sites": [["Ru", "4e", 0.2414, 0.0061, 0.4929], ["Bi", "4e", 0.3403, 0.6416, 0.6773], ["Sb", "4e", 0.1553, 0.145, 0.8075]], "relaxed_in": "r²SCAN", "starting_structure": "a calculated one from the Alexandria database"}, "ground_state": {"method": "r²SCAN", "program": "dft", "energy_above_hull_meV_per_atom": 42, "magnetic_order": "none"}, "notes_on_the_results": {"notes": ["In so narrow a gap the coupling may have inverted the bands, which this calculation doesn't check.", "Without the coupling, neither edge is a threefold level that lies clear of the other bands, so no split-off energy is given."]}, "run_times": {"this_property": ["r²SCAN+SOC single point with band energies (12 atoms, 5×5×5 k-mesh, with a search for the band edges over many further k-points): 32 s on 16 vCPUs (AMD EPYC)."]}}